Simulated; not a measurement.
{"formula": "Zr2Ta4Al3C3", "space_group": "C2/c", "property": "Bader charges", "method": {"name": "r²SCAN, with Bader's analysis of the density", "program": "our DFT code", "known_error": "In our tests on over 100 crystals, our DFT code's and VASP's mean charges of an element differed by 0.01 e in the median, and by about 0.3 e at most, in perchlorates, where our DFT code's match a calculation with all the electrons."}, "notes": ["A Bader charge is not an oxidation state: in a salt it's usually smaller, and in an alloy it also counts how the atoms share the space.", "Our own script averages the atoms' charges, and gives any maximum of the density on a bond between two like atoms of a non-metal or metalloid to those atoms.", "Electrons between the atoms, as in an electride, count as an atom's unless the density has a maximum there.", "The values leave out spin–orbit coupling."], "values": {"mean_charges_e": {"Zr": 1.58, "Ta": 1.01, "Al": -0.39, "C": -2.0}, "mean_basin_volumes_Å3": {"Zr": 14.7, "Ta": 15.3, "Al": 18.5, "C": 11.7}}, "structure": {"cell": {"a": 9.477, "b": 5.463, "c": 14.357, "beta": 103.01}, "sites": [["Zr", "8f", 0.0443, 0.0811, 0.8934], ["Ta", "8f", 0.1112, 0.409, 0.0825], ["Ta", "8f", 0.2255, 0.4201, 0.4175], ["Al", "4e", 0, 0.4521, 0.25], ["Al", "8f", 0.2315, 0.1458, 0.2513], ["C", "4c", 0.25, 0.25, 0], ["C", "8f", 0.0838, 0.2512, 0.5001]], "relaxed_in": "r²SCAN", "starting_structure": "a calculated one from the Open Quantum Materials Database"}, "ground_state": {"method": "r²SCAN", "program": "our DFT code", "energy_above_hull_meV_per_atom": 0, "magnetic_order": "none"}, "run_times": {"this_property": ["Our DFT code, r²SCAN single point with Bader charges (24 atoms, 243 k-points): 27 s on 16 vCPUs (AMD EPYC)."]}}